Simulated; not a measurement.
{"series": "NH, at the vacancy that O208 leaves in a stack of SiO₂ on Si(001) (model 3), and in stacks of the same bonding, by the channel's share of Ge", "what_changes": "the channel's share of Ge", "about": "These values are gathered from the members' own records, and the series may have further members that aren't given here. A pair of members is compared in the methods that have both. The methods disagree on it if two put it in opposite orders, each by more than any stated margin, and it's otherwise too close to tell if one is within that margin. Signs are counted likewise. A percentage is null where the mean size is within the margin. Agreement between methods doesn't show that they're right.", "quantities": [{"quantity": "the binding energy against the free atoms or radicals, in eV, with the Fermi level at mid-gap in the material that each member names", "methods_and_checks": [{"for": ["25%: a vacancy of O, with Si₀.₇₅Ge₀.₂₅"], "about": "Plane-wave PAW DFT, with waves that fade out about a cutoff of 510 eV and end at 561, the one k-point (¼, ¼, ¼) and 0.01 eV of Gaussian smearing. The meta-GGA r²SCAN and the screened hybrid HSE06 each relaxed all the atoms, at a fixed lattice. The learned potential PET-MAD proposed the forms. Each defect is in its lowest held charge, and a group such as OH is whole unless a note says otherwise. A layer's band edges are calculated apart, in the same functional on a k-mesh, and lined up by the potential at its inner atoms. They are the bulk material's, and lack a thin layer's confinement, though a monolayer's are those of the lone sheet. A crystal's have r²SCAN's shift from spin–orbit coupling, which nothing else has, and a glass's lie in the tails of its bands. Against 10 measured activation energies of H₂'s reaction with dangling bonds and of the H's loss, with zero-point terms, HSE06 was 0.35 eV off on average (16% of their size). That missed our marks, but beat predicting no change between like cases. The others' mean misses were: HISS 0.36 eV (17%), r²SCAN 0.39 eV (18%). At the Si and Ge of a channel, its barriers counted from H₂ in the gas were on average 0.33 eV too low (21%), and its energies to free an H atom 0.48 eV too high (18%). Some of the measured barriers count from H₂ dissolved in the oxide, which could move that first error by 0.1 eV (6%) either way. Those are all in Si, SiGe, SiC or SiO₂, and no other material's, passivant's or step's energy was checked. r²SCAN's anharmonic X–H stretches were on average 2.6% from 12 measured ones, some of them on free surfaces. That failed our check, as it did no better between like cases than predicting no change. Against 10 measured levels of dangling bonds at Si and SiC under SiO₂, HSE06 was 0.58 eV off on average (28% of the gap). That failed our check, as it did no better between like cases than predicting no change. On Si its +1/0 levels were on average 0.31 eV too low (28%), and its 0/−1 levels 0.13 eV too high (12%). On SiC those of a C adatom over a second-layer C, which may not be the measured centre, were 2.01 eV too high (62%). Against 46 measured levels of main-group defects in bulk crystals, placed in the middle of such stacks' channels, HSE06 gave a value for 43, and was 0.13 eV off on average (7% of the gap). That missed our marks, but beat predicting no change between like cases. Against 24 measured levels of transition metals placed likewise, HSE06 was 0.18 eV off on average (13% of the gap). That passed our check. Against 9 measured levels in insulators, which are less surely assigned, HSE06 gave a value for 7, and was 0.54 eV off on average (8% of the insulator's calculated gap), mostly too low. That missed our marks, but beat predicting no change between like cases. Against 36 measured valence offsets at insulators, HSE06 was 0.73 eV off on average (36% of their size), mostly too low. That missed our marks, but beat predicting no change between like cases. HSE06's isotropic hyperfine couplings were a median of 22% from 9 measured ones. That missed our marks, but beat predicting no change between like cases. On SiO₂ on strained Si₀.₇₅Ge₀.₂₅(001): The disorder of so small a cell leaves a built-in field of about 0.5 V/nm in the film, in HSE06, which shifts its levels with depth. The alloy's order has two planes of pure Si and two of half Ge in turn, which a trend with depth will follow. The three planes beside interface 2 have no Ge."}, {"for": ["50%: a vacancy of O, with Si₀.₅Ge₀.₅"], "about": "Plane-wave PAW DFT, with waves that fade out about a cutoff of 510 eV and end at 561, the one k-point (¼, ¼, ¼) and 0.01 eV of Gaussian smearing. The meta-GGA r²SCAN and the screened hybrid HSE06 each relaxed all the atoms, at a fixed lattice. The learned potential PET-MAD proposed the forms. Each defect is in its lowest held charge, and a group such as OH is whole unless a note says otherwise. A layer's band edges are calculated apart, in the same functional on a k-mesh, and lined up by the potential at its inner atoms. They are the bulk material's, and lack a thin layer's confinement, though a monolayer's are those of the lone sheet. A crystal's have r²SCAN's shift from spin–orbit coupling, which nothing else has, and a glass's lie in the tails of its bands. Against 10 measured activation energies of H₂'s reaction with dangling bonds and of the H's loss, with zero-point terms, HSE06 was 0.35 eV off on average (16% of their size). That missed our marks, but beat predicting no change between like cases. The others' mean misses were: HISS 0.36 eV (17%), r²SCAN 0.39 eV (18%). At the Si and Ge of a channel, its barriers counted from H₂ in the gas were on average 0.33 eV too low (21%), and its energies to free an H atom 0.48 eV too high (18%). Some of the measured barriers count from H₂ dissolved in the oxide, which could move that first error by 0.1 eV (6%) either way. Those are all in Si, SiGe, SiC or SiO₂, and no other material's, passivant's or step's energy was checked. r²SCAN's anharmonic X–H stretches were on average 2.6% from 12 measured ones, some of them on free surfaces. That failed our check, as it did no better between like cases than predicting no change. Against 10 measured levels of dangling bonds at Si and SiC under SiO₂, HSE06 was 0.58 eV off on average (28% of the gap). That failed our check, as it did no better between like cases than predicting no change. On Si its +1/0 levels were on average 0.31 eV too low (28%), and its 0/−1 levels 0.13 eV too high (12%). On SiC those of a C adatom over a second-layer C, which may not be the measured centre, were 2.01 eV too high (62%). Against 46 measured levels of main-group defects in bulk crystals, placed in the middle of such stacks' channels, HSE06 gave a value for 43, and was 0.13 eV off on average (7% of the gap). That missed our marks, but beat predicting no change between like cases. Against 24 measured levels of transition metals placed likewise, HSE06 was 0.18 eV off on average (13% of the gap). That passed our check. Against 9 measured levels in insulators, which are less surely assigned, HSE06 gave a value for 7, and was 0.54 eV off on average (8% of the insulator's calculated gap), mostly too low. That missed our marks, but beat predicting no change between like cases. Against 36 measured valence offsets at insulators, HSE06 was 0.73 eV off on average (36% of their size), mostly too low. That missed our marks, but beat predicting no change between like cases. HSE06's isotropic hyperfine couplings were a median of 22% from 9 measured ones. That missed our marks, but beat predicting no change between like cases. For SiO₂ on strained Si₀.₅Ge₀.₅(001), the HSE06 barrier for electrons from Si₀.₅Ge₀.₅ into amorphous SiO₂, as a mean over its interfaces, is 0.70 eV (23%) under one laboratory's measurement. On SiO₂ on strained Si₀.₅Ge₀.₅(001): The disorder of so small a cell leaves a built-in field of about 0.5 V/nm in the film, in HSE06, which shifts its levels with depth."}], "members": [{"member": "25%: a vacancy of O, with Si₀.₇₅Ge₀.₂₅", "HSE06": 6.05, "HISS": 6.25, "r²SCAN": 6.17}, {"member": "50%: a vacancy of O, with Si₀.₅Ge₀.₅", "note": "In HSE06's charge −1 the group has come apart, as H210 has left it. In HSE06's charge −2 the group has come apart, as H210 has left it. With the passivant: In HSE06's charge −1 and −2 the defect's rebonding has left Si94 short of a bond, about 5 Å away and 2.4 Å into the Si₀.₅Ge₀.₅ from interface 1, strained Si₀.₅Ge₀.₅(001) under SiO₂. In charge −1 an unpaired electron is centred there. A carrier on such an atom counts as staying at the defect, but the place given and the model of the images don't follow it there. ", "HSE06": 6.09, "HISS": 6.29, "r²SCAN": 6.21}], "agreement": {"margin": 0.05, "all methods": {"on_each_member's_sign": {"agree": 2, "disagree": 0}, "on_each_pair's_order": {"agree": 0, "disagree": 0, "too_close_to_tell": 1}}, "HISS against HSE06": {"on_each_member's_sign": {"agree": 2, "disagree": 0}, "on_each_pair's_order": {"agree": 0, "disagree": 0, "too_close_to_tell": 1}, "mean_difference": 0.2, "mean_absolute_difference_as_percent_of_the_mean_size": 3.3, "mean_absolute_difference_in_changes_between_members_as_percent_of_their_mean_size": null}, "r²SCAN against HSE06": {"on_each_member's_sign": {"agree": 2, "disagree": 0}, "on_each_pair's_order": {"agree": 0, "disagree": 0, "too_close_to_tell": 1}, "mean_difference": 0.12, "mean_absolute_difference_as_percent_of_the_mean_size": 2.0, "mean_absolute_difference_in_changes_between_members_as_percent_of_their_mean_size": null}}}, {"quantity": "the energy that passivation takes up, in eV, with atoms exchanged with their elements and the Fermi level at mid-gap in the material that each member names", "methods_and_checks": [{"for": ["25%: a vacancy of O, with Si₀.₇₅Ge₀.₂₅"], "about": "Plane-wave PAW DFT, with waves that fade out about a cutoff of 510 eV and end at 561, the one k-point (¼, ¼, ¼) and 0.01 eV of Gaussian smearing. The meta-GGA r²SCAN and the screened hybrid HSE06 each relaxed all the atoms, at a fixed lattice. The learned potential PET-MAD proposed the forms. Each defect is in its lowest held charge, and a group such as OH is whole unless a note says otherwise. A layer's band edges are calculated apart, in the same functional on a k-mesh, and lined up by the potential at its inner atoms. They are the bulk material's, and lack a thin layer's confinement, though a monolayer's are those of the lone sheet. A crystal's have r²SCAN's shift from spin–orbit coupling, which nothing else has, and a glass's lie in the tails of its bands. Against 10 measured activation energies of H₂'s reaction with dangling bonds and of the H's loss, with zero-point terms, HSE06 was 0.35 eV off on average (16% of their size). That missed our marks, but beat predicting no change between like cases. The others' mean misses were: HISS 0.36 eV (17%), r²SCAN 0.39 eV (18%). At the Si and Ge of a channel, its barriers counted from H₂ in the gas were on average 0.33 eV too low (21%), and its energies to free an H atom 0.48 eV too high (18%). Some of the measured barriers count from H₂ dissolved in the oxide, which could move that first error by 0.1 eV (6%) either way. Those are all in Si, SiGe, SiC or SiO₂, and no other material's, passivant's or step's energy was checked. r²SCAN's anharmonic X–H stretches were on average 2.6% from 12 measured ones, some of them on free surfaces. That failed our check, as it did no better between like cases than predicting no change. Against 10 measured levels of dangling bonds at Si and SiC under SiO₂, HSE06 was 0.58 eV off on average (28% of the gap). That failed our check, as it did no better between like cases than predicting no change. On Si its +1/0 levels were on average 0.31 eV too low (28%), and its 0/−1 levels 0.13 eV too high (12%). On SiC those of a C adatom over a second-layer C, which may not be the measured centre, were 2.01 eV too high (62%). Against 46 measured levels of main-group defects in bulk crystals, placed in the middle of such stacks' channels, HSE06 gave a value for 43, and was 0.13 eV off on average (7% of the gap). That missed our marks, but beat predicting no change between like cases. Against 24 measured levels of transition metals placed likewise, HSE06 was 0.18 eV off on average (13% of the gap). That passed our check. Against 9 measured levels in insulators, which are less surely assigned, HSE06 gave a value for 7, and was 0.54 eV off on average (8% of the insulator's calculated gap), mostly too low. That missed our marks, but beat predicting no change between like cases. Against 36 measured valence offsets at insulators, HSE06 was 0.73 eV off on average (36% of their size), mostly too low. That missed our marks, but beat predicting no change between like cases. HSE06's isotropic hyperfine couplings were a median of 22% from 9 measured ones. That missed our marks, but beat predicting no change between like cases. On SiO₂ on strained Si₀.₇₅Ge₀.₂₅(001): The disorder of so small a cell leaves a built-in field of about 0.5 V/nm in the film, in HSE06, which shifts its levels with depth. The alloy's order has two planes of pure Si and two of half Ge in turn, which a trend with depth will follow. The three planes beside interface 2 have no Ge."}, {"for": ["50%: a vacancy of O, with Si₀.₅Ge₀.₅"], "about": "Plane-wave PAW DFT, with waves that fade out about a cutoff of 510 eV and end at 561, the one k-point (¼, ¼, ¼) and 0.01 eV of Gaussian smearing. The meta-GGA r²SCAN and the screened hybrid HSE06 each relaxed all the atoms, at a fixed lattice. The learned potential PET-MAD proposed the forms. Each defect is in its lowest held charge, and a group such as OH is whole unless a note says otherwise. A layer's band edges are calculated apart, in the same functional on a k-mesh, and lined up by the potential at its inner atoms. They are the bulk material's, and lack a thin layer's confinement, though a monolayer's are those of the lone sheet. A crystal's have r²SCAN's shift from spin–orbit coupling, which nothing else has, and a glass's lie in the tails of its bands. Against 10 measured activation energies of H₂'s reaction with dangling bonds and of the H's loss, with zero-point terms, HSE06 was 0.35 eV off on average (16% of their size). That missed our marks, but beat predicting no change between like cases. The others' mean misses were: HISS 0.36 eV (17%), r²SCAN 0.39 eV (18%). At the Si and Ge of a channel, its barriers counted from H₂ in the gas were on average 0.33 eV too low (21%), and its energies to free an H atom 0.48 eV too high (18%). Some of the measured barriers count from H₂ dissolved in the oxide, which could move that first error by 0.1 eV (6%) either way. Those are all in Si, SiGe, SiC or SiO₂, and no other material's, passivant's or step's energy was checked. r²SCAN's anharmonic X–H stretches were on average 2.6% from 12 measured ones, some of them on free surfaces. That failed our check, as it did no better between like cases than predicting no change. Against 10 measured levels of dangling bonds at Si and SiC under SiO₂, HSE06 was 0.58 eV off on average (28% of the gap). That failed our check, as it did no better between like cases than predicting no change. On Si its +1/0 levels were on average 0.31 eV too low (28%), and its 0/−1 levels 0.13 eV too high (12%). On SiC those of a C adatom over a second-layer C, which may not be the measured centre, were 2.01 eV too high (62%). Against 46 measured levels of main-group defects in bulk crystals, placed in the middle of such stacks' channels, HSE06 gave a value for 43, and was 0.13 eV off on average (7% of the gap). That missed our marks, but beat predicting no change between like cases. Against 24 measured levels of transition metals placed likewise, HSE06 was 0.18 eV off on average (13% of the gap). That passed our check. Against 9 measured levels in insulators, which are less surely assigned, HSE06 gave a value for 7, and was 0.54 eV off on average (8% of the insulator's calculated gap), mostly too low. That missed our marks, but beat predicting no change between like cases. Against 36 measured valence offsets at insulators, HSE06 was 0.73 eV off on average (36% of their size), mostly too low. That missed our marks, but beat predicting no change between like cases. HSE06's isotropic hyperfine couplings were a median of 22% from 9 measured ones. That missed our marks, but beat predicting no change between like cases. For SiO₂ on strained Si₀.₅Ge₀.₅(001), the HSE06 barrier for electrons from Si₀.₅Ge₀.₅ into amorphous SiO₂, as a mean over its interfaces, is 0.70 eV (23%) under one laboratory's measurement. On SiO₂ on strained Si₀.₅Ge₀.₅(001): The disorder of so small a cell leaves a built-in field of about 0.5 V/nm in the film, in HSE06, which shifts its levels with depth."}], "members": [{"member": "25%: a vacancy of O, with Si₀.₇₅Ge₀.₂₅", "HSE06": -2.58, "HISS": -2.95, "r²SCAN": -2.71}, {"member": "50%: a vacancy of O, with Si₀.₅Ge₀.₅", "note": "In HSE06's charge −1 the group has come apart, as H210 has left it. In HSE06's charge −2 the group has come apart, as H210 has left it. With the passivant: In HSE06's charge −1 and −2 the defect's rebonding has left Si94 short of a bond, about 5 Å away and 2.4 Å into the Si₀.₅Ge₀.₅ from interface 1, strained Si₀.₅Ge₀.₅(001) under SiO₂. In charge −1 an unpaired electron is centred there. A carrier on such an atom counts as staying at the defect, but the place given and the model of the images don't follow it there. ", "HSE06": -2.62, "HISS": -2.99, "r²SCAN": -2.75}], "agreement": {"margin": 0.05, "all methods": {"on_each_member's_sign": {"agree": 2, "disagree": 0}, "on_each_pair's_order": {"agree": 0, "disagree": 0, "too_close_to_tell": 1}}, "HISS against HSE06": {"on_each_member's_sign": {"agree": 2, "disagree": 0}, "on_each_pair's_order": {"agree": 0, "disagree": 0, "too_close_to_tell": 1}, "mean_difference": -0.37, "mean_absolute_difference_as_percent_of_the_mean_size": 14.2, "mean_absolute_difference_in_changes_between_members_as_percent_of_their_mean_size": null}, "r²SCAN against HSE06": {"on_each_member's_sign": {"agree": 2, "disagree": 0}, "on_each_pair's_order": {"agree": 0, "disagree": 0, "too_close_to_tell": 1}, "mean_difference": -0.13, "mean_absolute_difference_as_percent_of_the_mean_size": 5.0, "mean_absolute_difference_in_changes_between_members_as_percent_of_their_mean_size": null}}}]}